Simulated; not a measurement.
{"formula": "Co2PtNb4Se12", "space_group": "C2/m", "property": "one free layer's structure and bands, and the energy to peel it off the crystal", "method": {"name": "r²SCAN+rVV10", "program": "dft", "known_error": "In our tests its exfoliation energies lay within the wide scatter of measurements for three crystals and 35% under the one measurement for a fourth, and of gapless layers only graphene has been compared, whose work function it put 0.3 eV too low."}, "notes": ["The layer's values leave out spin–orbit coupling.", "The shortest contact between the crystal's layers is Se–Se.", "The layer was relaxed with about 14 Å of vacuum between its images, keeping its symmetry, and wasn't tested for distortions or unstable vibrations. Its cell is converged to about 0.3% by its stress, with any steps made between relaxations in fixed cells.", "The space group and the ground state are the bulk crystal's, as are the sizes of the errors in the later notes, though their warnings about the method hold for the layer too."], "caution": "The crystal's structure or ground state is in some doubt; see the notes after the results.", "values": {"exfoliation_energy_meV_per_Å2": 22.3, "exfoliation_energy_meV_per_atom": 73, "layer_band_gap_eV": 0.0, "layer_work_function_eV": 5.34, "layer_magnetic_order": "none", "layer_thickness_between_outermost_nuclei_Å": 5.22, "layer_strain_when_freed_percent": {"least": -0.5, "greatest": -0.4}, "layer_spacing_in_the_crystal_Å": 6.55, "shortest_contact_between_layers_Å": 3.47}, "structure": {"free_layer": {"layer_group_in_its_standard_setting": "c2/m11", "cell": {"a": 3.387, "b": 18.158, "gamma": 95.35}, "columns": ["element", "x", "y", "height_Å"], "atoms": [["Co", 0.1412, 0.2824, -1.2], ["Co", 0.8588, 0.7176, 1.2], ["Pt", 0.0, 0.0, 0.0], ["Nb", 0.5745, 0.1489, -0.645], ["Nb", 0.7041, 0.4081, -0.53], ["Nb", 0.2959, 0.5919, 0.53], ["Nb", 0.4255, 0.851, 0.645], ["Se", 0.6181, 0.2362, -2.608], ["Se", 0.1965, 0.3929, -2.421], ["Se", 0.0365, 0.0729, -2.07], ["Se", 0.7752, 0.5505, -1.305], ["Se", 0.9419, 0.8837, -1.248], ["Se", 0.3603, 0.7207, -0.488], ["Se", 0.6397, 0.2793, 0.488], ["Se", 0.0581, 0.1163, 1.248], ["Se", 0.2248, 0.4495, 1.305], ["Se", 0.9636, 0.9271, 2.07], ["Se", 0.8035, 0.6071, 2.421], ["Se", 0.3819, 0.7638, 2.608]], "relaxed_in": "r²SCAN+rVV10"}, "bulk_crystal": {"cell": {"a": 13.11, "b": 3.401, "c": 19.231, "beta": 109.13}, "sites": [["Co", "4i", 0.2283, 0, 0.282], ["Pt", "2a", 0, 0, 0], ["Nb", "4i", 0.2585, 0, 0.594], ["Nb", "4i", 0.3789, 0, 0.8512], ["Se", "4i", 0.038, 0, 0.8838], ["Se", "4i", 0.1275, 0, 0.4522], ["Se", "4i", 0.1929, 0, 0.073], ["Se", "4i", 0.1873, 0, 0.7646], ["Se", "4i", 0.3768, 0, 0.3907], ["Se", "4i", 0.4018, 0, 0.7204]], "relaxed_in": "r²SCAN+rVV10", "starting_structure": "a calculated one from the Open Quantum Materials Database"}}, "ground_state": {"method": "r²SCAN+rVV10", "program": "dft", "energy_above_hull_meV_per_atom": 0, "magnetic_order": "none"}, "notes_on_the_results": {"notes": ["The layer's bands touch or nearly do, so in this method any gap is under 0.05 eV.", "The remaining notes are on the crystal's structure and ground state.", "The ground state's bands, in r²SCAN+rVV10, touch or overlap only slightly, and that functional can close a real gap."]}, "run_times": {"this_property": ["r²SCAN+rVV10 single point, 15 runs (19 atoms): from 45 s (48 k-points, spin-polarised, cell with vacuum) to 4.8 min (480 k-points) on 16 vCPUs, summing to 31 min.", "r²SCAN+rVV10 relaxation in a fixed cell, 4 runs (19 atoms, 48 k-points, cell with vacuum): from 45 s (5 steps) to 75 s (6 steps) on 16 vCPUs (Intel Xeon), summing to 4.0 min.", "r²SCAN+rVV10 single point with band energies, 3 runs (19 atoms, 48 k-points, cell with vacuum): from 75 s (bands at 89 k-points) to 1.9 min (bands at 50 k-points) on 16 vCPUs (Intel Xeon), summing to 4.5 min.", "Together these used 11 vCPU-hours."]}}